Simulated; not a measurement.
{"formula": "Ga5As3S3", "space_group": "Pmm2", "property": "refractive index and optical absorption", "method": {"name": "r²SCAN by independent particles, moved to HSE06's gap, without excitons, local fields, phonons or spin–orbit coupling", "program": "dft", "known_error": "In our tests on 54 crystals with direct gaps over 1.2 eV, it missed the refractive index measured below the gap by 3% on average, while Abbe numbers were about a quarter too high, and absorption near the edge was often only half the measured."}, "notes": ["The onsets share the error of HSE06's gap. In our tests on 150 semiconductors to which it gave 1 to 4 eV, HSE06 missed the measured gap by 0.3 eV on average, and was up to about 1 eV too narrow in ionic ones.", "The remaining notes are on the crystal's structure and ground state.", "The gap in r²SCAN is typically 20 to 30% too narrow, by our tests."], "caution": "Some of these results are doubtful; see the notes after them.", "values": {"refractive_index_at_long_wavelengths": 2.78, "electronic_permittivity": 7.74, "refractive_index_at_589_nm": 3.1, "refractive_index_at_589_nm_by_polarisation": {"along a": 3.1, "along b": 3.08, "along c": 3.11}, "birefringence_at_long_wavelengths": 0.01, "birefringence_at_589_nm": 0.034, "abbe_number": null, "onset_of_direct_absorption_at_1_per_μm_eV": 2.06, "onset_above_band_gap_eV": 0.34, "onset_of_direct_absorption_at_10_per_μm_eV": 3.0, "direct_absorption_at_589_nm_per_μm": 1.2, "efficiency_of_an_ideal_solar_cell_0.5_μm_thick_by_direct_absorption_percent": 20.7}, "structure": {"cell": {"a": 3.884, "b": 11.606, "c": 5.577}, "sites": [["Ga", "1a", 0, 0, 0], ["Ga", "2g", 0, 0.3454, 0.0274], ["Ga", "2h", 0.5, 0.1748, 0.5042], ["As", "1c", 0.5, 0, 0.2597], ["As", "2g", 0, 0.1767, 0.7627], ["S", "1b", 0, 0.5, 0.7964], ["S", "2h", 0.5, 0.3401, 0.2738]], "relaxed_in": "r²SCAN", "starting_structure": "a calculated one, made by putting other elements into a structure from the Materials Project or the Crystallography Open Database and relaxing it with the learned potential PET-OMat"}, "ground_state": {"method": "r²SCAN", "program": "dft", "energy_above_hull_meV_per_atom": 20, "magnetic_order": "none"}, "notes_on_the_results": {"notes": ["Every transition is moved up by 0.41 eV, which makes the least direct gap 1.72 eV, as in HSE06. That is also its band gap, to within 0.02 eV.", "The transition across r²SCAN's least direct gap, at Γ, is allowed: its Kane energy 2|p|²/m is 2.05 eV, as a mean over polarisations (6.2 along a, 0.00 along b and 0.00 along c).", "Direct absorption that is under 1 per μm, but can still matter in a thick piece, begins at the least direct gap of 1.72 eV.", "Some polarisation reaches 1 per μm at 1.77 eV, and at 2.28 eV all of them do, a spread of 0.50 eV. By axis, it is first reached at 1.77 eV along a, 2.26 eV along b and 2.28 eV along c.", "Up to 9 eV, the mean ε₂, smoothed, has a peak of 16 at 5.7 eV.", "Light of 589 nm lies above the direct gap, so the index there is the real part of a complex one, which we haven't tested and which can change fast with the wavelength. The mean index rises by 0.2077 from 656 to 486 nm, for an Abbe number of 10.1, which doesn't count, since the crystal absorbs at or near those wavelengths.", "Sunlight (AM1.5G) offers 22.1 mA/cm² above the band gap of 1.71 eV, of which a film 500 nm thick on a mirror, with no reflection at its front, absorbs 16.0. With only the radiative loss of a perfect absorber with that gap, a film's efficiency would be 20.7%."]}, "run_times": {"this_property": ["HSE06 single point with band energies (11 atoms, 64 k-points, bands at 4 k-points): 39 s on 16 vCPUs (AMD EPYC).", "r²SCAN single point with independent-particle optics, 2 runs (11 atoms, 64 k-points): 24 s (1 k-point for the optics, 17 empty bands) and 4.3 min (48 empty bands) on 4 vCPUs (AMD EPYC).", "Together these used 29 vCPU-minutes."]}}